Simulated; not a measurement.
{"formula": "Ba2Pd4AgBi3", "space_group": "P-4m2", "property": "orbital make-up of the electronic states", "method": {"name": "r²SCAN+rVV10, with Löwdin's projections of the states", "program": "our DFT code", "known_error": "In our tests on 61 crystals, our DFT code and VASP agreed within 0.05 eV on a centre and 1 point on a share nine times in ten, but another choice of orbitals often changes a share by 10 to 60% of itself, and typically moves a centre by 0.1 eV, or by 0.3 for an early metal's d and 0.7 for a metal's p."}, "notes": ["Our DFT code projects the states on free atoms' orbitals, made orthogonal by Löwdin's method, and our own script averages over energy, so counts and shares are approximate.", "A shell's centre is the mean energy of the middle 80% of its filled states, over all its element's atoms, and its marks are the means around their 10% and 90% points. Its count includes its share of the bonds, so a formally empty shell has one too.", "Energies are from the Fermi level, and states are counted down to −12 eV, or −17 for Ba 5p, Bi 6s and Bi 6p. A shell may have gaps between its marks, so its centre is a mean and needn't be a level. Weight in a distant band can pull a mark far out, and the centre too.", "Densities of states are of both spins, and are converged to about 5%, except beside narrow peaks and in dips. Those at the Fermi level are averaged over about 0.1 eV, so beside a steep edge they take in its tail.", "The rest of the states lies in shells that aren't named, such as most elements' outer s, or in no orbital, as between the atoms. Most metals' empty p shells aren't projected on, so their neighbours' counts and shares take in part of that weight.", "The empty d shell of Ba is projected on for the shares, and not for the counts.", "The d shell of Ba is wide enough to take in part of the neighbours' states, so its weight at the Fermi level can be too high.", "These states are calculated without spin–orbit coupling, which would split Ba 5p and Bi 6p."], "values": {"filled_shells": {"Ba 5p": {"electrons_per_atom": 6.0, "centre_eV": -13.57, "lower_mark_eV": -13.7, "upper_mark_eV": -12.9}, "Pd 4d": {"electrons_per_atom": 9.5, "centre_eV": -2.8, "lower_mark_eV": -4.2, "upper_mark_eV": -1.5}, "Ag 4d": {"electrons_per_atom": 9.9, "centre_eV": -4.52, "lower_mark_eV": -5.0, "upper_mark_eV": -2.7}, "Bi 6s": {"electrons_per_atom": 1.7, "centre_eV": -11.18, "lower_mark_eV": -11.9, "upper_mark_eV": -6.8}, "Bi 6p": {"electrons_per_atom": 3.8, "centre_eV": -2.82, "lower_mark_eV": -4.8, "upper_mark_eV": -0.4}}, "states_at_the_fermi_level_per_eV_per_atom": 0.48, "mean_states_per_eV_per_atom_in_ranges_from_the_fermi_level": {"−1.5 to 0 eV": 0.57, "−0.3 to 0 eV": 0.5, "0 to 0.3 eV": 0.46, "0 to 1.5 eV": 0.35}, "shares_at_the_fermi_level_percent": {"Bi 6p": 39, "Pd 4d": 27, "Ba 5d": 19, "Bi 6s": 2, "Ag 4d": 1, "the rest": 11}, "states_at_the_fermi_level_per_eV_per_atom_of_its_element": {"Ba 5d": 0.46, "Pd 4d": 0.33, "Ag 4d": 0.046, "Bi 6s": 0.03, "Bi 6p": 0.63}}, "structure": {"cell": {"a": 4.817, "c": 10.784}, "sites": [["Ba", "2g", 0, 0.5, 0.2506], ["Pd", "1a", 0, 0, 0], ["Pd", "1b", 0.5, 0.5, 0], ["Pd", "2g", 0, 0.5, 0.6214], ["Ag", "1c", 0.5, 0.5, 0.5], ["Bi", "1d", 0, 0, 0.5], ["Bi", "2g", 0, 0.5, 0.8743]], "relaxed_in": "r²SCAN+rVV10", "starting_structure": "a calculated one from the Alexandria database"}, "ground_state": {"method": "r²SCAN+rVV10", "program": "our DFT code", "energy_above_hull_meV_per_atom": 10, "magnetic_order": "none"}, "notes_on_the_results": {"notes": ["Within 1.5 eV of the Fermi level the density of states, per eV and atom and averaged over about 0.1 eV, is highest (0.68) at −0.90 eV. Within 1.5 eV of the Fermi level it is lowest (0.24) at +1.20 eV."]}, "run_times": {"this_property": ["Our DFT code, r²SCAN+rVV10 single point with density of states, 2 runs (10 atoms, 256 k-points, 1,176-point k-mesh for the density of states): 49 to 52 s each on 16 vCPUs (AMD EPYC).", "Of these, the runs added for the analysis of the shells (methods run: r²SCAN+rVV10) used 14 vCPU-minutes.", "Of these, the runs added for the analysis of the Fermi level (methods run: r²SCAN+rVV10) used 13 vCPU-minutes.", "A calculation may also rest on runs that weren't added for it."]}}